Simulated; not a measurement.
{"fragment": "N2H4", "formula": "H4N2", "face": "TiN(100)", "about": "Part of a network of reactions for the thermal atomic layer deposition of TiN on itself. The slab was cut from the crystal at rev-vdW-DF2's lattice (a = 4.230 Å), and is 6.4 Å thick, with its lowest 50% of atoms held and N and Ti outermost. In rev-vdW-DF2 it had the lowest surface energy of 6 endings with the film's own formula, of 6 low-index faces that aren't polar, each in its smallest cell. In rev-vdW-DF2's tests of this slab with Cl, CO and an adatom, a finer k-mesh than the energies' moved an energy of adsorption by up to 0.03 eV (1.4%), a wider cell (where the site was the same) by 0.010 eV (0.5%), and more held layers by 0.12 eV (6.2%), where the percentages are of those energies' mean size. Its low work function can bring the program's warning of density in the vacuum, but 7.5 Å more vacuum moved the energies of NH₃, NH₂ and Br by under 0.001 eV (0.1% of their binding). Vibrations are taken on a rigid slab, so by the reduced mass the stretch of a bond to one of its N, other than H's, can be a quarter or more too low.", "method": "Plane-wave PAW DFT. rev-vdW-DF2 made the structures and vibrations, from starts that learned potentials proposed, and r²SCAN+rVV10, optB88-vdW and RPBE are single points on those structures. optB88-vdW is close kin to rev-vdW-DF2, so their agreement shows little, and RPBE has no dispersion, so it binds large fragments too weakly. A star marks what is adsorbed. Each fragment is alone in its cell on a clean face, where a film that grows is crowded and rough. Energies are electronic, with no zero-point energy unless they say so. The slab is Ti48N48, with its lowest 48 atoms held, in a cell of 1.07 nm² by 22.5 Å, with a dipole correction. Its k-mesh is 2×2 shifted for structures and 3×3 for energies, which are extrapolated from a Gaussian smearing of 0.2 eV. Each energy had a search for lower electronic states. rev-vdW-DF2's also tested for a magnet, and the other methods have spin only where it found one. Free molecules and solids were relaxed in rev-vdW-DF2 too, in cells and meshes of their own, and each method has one cutoff for them and the slab. Atoms count as bonded within 1.22 times the sum of their covalent radii plus 0.1 Å, and hollows of different stacking aren't told apart. Wavenumbers are with the slab held still, so by the reduced mass the stretch of a bond to one of its atoms is too low, by up to about half where that atom is much the lighter.", "search": "The learned potential PET-MAD relaxed 40 starts, which were made by docking it at random sites. It then tried 16 changes to the lowest. Another learned potential relaxed 96 more starts. DFT relaxed 3 of the proposed structures.", "known_errors": ["Against 9 binding energies of H, O and small molecules on Ru, Rh and Ir, derived from measurements, the mean absolute error was 0.33 eV (29% of the mean size) in rev-vdW-DF2, 0.49 (43%) in r²SCAN+rVV10, 0.33 (29%) in optB88-vdW and 0.29 (25%) in RPBE. In rev-vdW-DF2, all of them were too strong. RPBE's error is mostly that of NH₃ and two alkanes, which it binds too weakly or not at all. In rev-vdW-DF2, 7 differences between them of over 0.2 eV (0.61 on average) were 25% off, and 100% had the right sign. So rev-vdW-DF2 missed our pass mark (0.2 eV and 25%, with differences under 50% off and 85% right in sign). Trends between faces are barely tested. No measured case had a halogen, a precursor or a large ligand, or was on Mo or a compound.", "A random 75 early fragments were searched again, about three times as hard and from another seed. In rev-vdW-DF2 that found a state over 0.1 eV lower (3% of a mean formation energy) in 6 of them, by at most 0.8 eV. The larger ones among them had had about 50 to 65 starts on PET-MAD, where later ones have 112."], "adsorption_energy_eV": {"reaction": "N2H4(g) → N2H4*", "rev-vdW-DF2": -1.09, "r²SCAN+rVV10": -1.19, "optB88-vdW": -1.13, "RPBE": -0.27, "range": "0.92 eV, 100% of their mean size (0.10 eV without RPBE)", "signs": "agree"}, "formation_energy_eV": {"reaction": "2 NH3(g) → N2H4* + H2(g)", "rev-vdW-DF2": 0.81, "r²SCAN+rVV10": 0.86, "optB88-vdW": 0.75, "RPBE": 1.74, "range": "0.99 eV, 95% of their mean size (0.11 eV without RPBE)", "signs": "agree"}, "desorption": {"about": "Whole, by detailed balance with an ideal gas, assuming that every collision sticks with no barrier, on 15 sites a nm². It may react sooner. The adsorbate's atoms vibrate harmonically on a rigid slab, with imaginary modes and those under 50 cm⁻¹ raised to that, which understates the entropy of what is loosely bound.", "°C": [200, 300, 400], "rev-vdW-DF2_zero_point_change_on_adsorbing_eV": 0.08, "free_energy_of_adsorption_at_10_Pa_eV": {"rev-vdW-DF2": [0.2, 0.45, 0.7], "r²SCAN+rVV10": [0.09, 0.35, 0.6], "optB88-vdW": [0.16, 0.41, 0.66]}, "log10_rate_constant_per_s": {"rev-vdW-DF2": [6.3, 8.1, 9.3], "r²SCAN+rVV10": [5.2, 7.2, 8.6], "optB88-vdW": [5.8, 7.7, 9.0], "range": [1.1, 0.9, 0.7]}, "unbound_at_this_structure_or_too_weakly_bound_for_a_rate_in": ["RPBE"]}, "in_rev-vdW-DF2": {"bonded": "N to 1 Ti (×2)", "bonds_to_the_slab_Å": {"N1–Ti(s)": [2.43], "N4–Ti(s)": [2.42]}, "own_bonds_Å": {"N1–H2": 1.03, "N1–H3": 1.03, "N1–N4": 1.45, "N4–H5": 1.03, "N4–H6": 1.03}, "bader_charge_e": 0.0, "bader_charges_e": {"N1": -0.71, "H2": 0.34, "H3": 0.37, "N4": -0.71, "H5": 0.37, "H6": 0.34}, "work_function_eV": {"clean": 3.17, "with_it": 2.34}, "d_band_centre_of_the_bonded_atoms_when_clean_eV": 0.79, "largest_move_of_a_slab_atom_Å": 0.07, "wavenumbers_cm-1": "95 144 184 228 328 414 525 882 1056 1066 1209 1343 1553 1558 3283 3289 3378 3384", "poses_and_their_eV_above_it_on_the_structures_mesh": [["N to 1 Ti (×2)", 0.0], ["N to 1 Ti", 0.06], ["N to 1 Ti", 0.11]], "structure_Å": "N1 0.00 0.00 2.20; H2 0.57 0.00 3.06; H3 -0.56 -0.86 2.18; N4 -0.95 1.10 2.20; H5 -0.38 1.96 2.19; H6 -1.53 1.10 3.05; Ti(s) 0.78 -0.26 -0.08; Ti(s) -1.71 1.37 -0.08"}, "run_times": ["a search for a fragment's poses with the learned potential PET-MAD (102 atoms): 318 s on 16 vCPUs (Intel Xeon).", "relaxations with a learned potential, and not DFT (102 atoms): 12 s on one shared H100.", "rev-vdW-DF2 relaxation of a slab, 4 runs (96 to 102 atoms): 72 to 192 s each on 16 vCPUs (AMD EPYC, Intel Xeon).", "rev-vdW-DF2 single point on a slab, with a search for lower electronic states, 4 runs (96 to 102 atoms): 50 to 738 s each on 16 vCPUs (AMD EPYC, Intel Xeon).", "r²SCAN+rVV10 single point on a slab, with a search for lower electronic states, 2 runs (96 to 102 atoms): 131 to 158 s each on 16 vCPUs (AMD EPYC).", "optB88-vdW single point on a slab, with a search for lower electronic states, 2 runs (96 to 102 atoms): 105 to 165 s each on 16 vCPUs (Intel Xeon).", "RPBE single point on a slab, with a search for lower electronic states, 2 runs (96 to 102 atoms): 40 to 47 s each on 16 vCPUs (AMD EPYC, Intel Xeon).", "rev-vdW-DF2 force constants of an adsorbate by finite differences in the DFT code (102 atoms): 365 s on 16 vCPUs (AMD EPYC)."]}